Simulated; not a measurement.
{"formula": "Ba2Sn3Sb", "space_group": "Fmmm", "property": "orbital make-up of the electronic states", "method": {"name": "r²SCAN, with Löwdin's projections of the states", "program": "our DFT code", "known_error": "In our tests on 61 crystals, our DFT code and VASP agreed within 0.05 eV on a centre and 1 point on a share nine times in ten, but another choice of orbitals often changes a share by 10 to 60% of itself, and typically moves a centre by 0.1 eV, or by 0.3 for an early metal's d and 0.7 for a metal's p."}, "notes": ["Our DFT code projects the states on free atoms' orbitals, made orthogonal by Löwdin's method, and our own script averages over energy, so counts and shares are approximate.", "A shell's centre is the mean energy of the middle 80% of its filled states, over all its element's atoms, and its marks are the means around their 10% and 90% points. Its count includes its share of the bonds, so a formally empty shell has one too.", "Energies are from the Fermi level, and states are counted down to −17 eV. A shell may have gaps between its marks, so its centre is a mean and needn't be a level. Weight in a distant band can pull a mark far out, and the centre too.", "Densities of states are of both spins, and are converged to about 5%, except beside narrow peaks and in dips. Those at the Fermi level are averaged over about 0.1 eV, so beside a steep edge they take in its tail.", "The rest of the states lies in shells that aren't named, such as most elements' outer s, or in no orbital, as between the atoms. Most metals' empty p shells aren't projected on, so their neighbours' counts and shares take in part of that weight.", "The empty d shell of Ba is projected on for the shares, and not for the counts.", "The d shell of Ba is wide enough to take in part of the neighbours' states, so its weight at the Fermi level can be too high.", "These states are calculated without spin–orbit coupling, which would split Ba 5p, Sb 5p and Sn 5p.", "The remaining notes are on the crystal's structure and ground state.", "r²SCAN puts grey tin, the reference for Sn, about 0.1 eV per atom too far below white tin, the metal (against the real difference in Mehl et al., arXiv:2010.07168). So a metal's formation energy can be about 0.1 eV too high for each Sn atom, as our fit to measured intermetallics also finds, with a wide scatter. That changes its energy above the hull only where elemental Sn is a competing phase."], "structure": {"cell": {"a": 9.741, "b": 10.172, "c": 17.798}, "sites": [["Ba", "8f", 0.25, 0.25, 0.25], ["Ba", "8g", 0.2434, 0, 0], ["Sn", "8i", 0, 0, 0.3355], ["Sn", "16m", 0, 0.2464, 0.4175], ["Sb", "8i", 0, 0, 0.168]], "relaxed_in": "r²SCAN", "starting_structure": "a calculated one from the Alexandria database"}, "values": {"filled_shells": {"Ba 5p": {"electrons_per_atom": 6.0, "centre_eV": -14.13, "lower_mark_eV": -14.2, "upper_mark_eV": -14.0}, "Sn 5s": {"electrons_per_atom": 1.6, "centre_eV": -7.03, "lower_mark_eV": -9.4, "upper_mark_eV": -2.0}, "Sn 5p": {"electrons_per_atom": 3.0, "centre_eV": -2.4, "lower_mark_eV": -7.1, "upper_mark_eV": -0.5}, "Sb 5s": {"electrons_per_atom": 1.8, "centre_eV": -9.26, "lower_mark_eV": -10.3, "upper_mark_eV": -3.4}, "Sb 5p": {"electrons_per_atom": 3.8, "centre_eV": -2.68, "lower_mark_eV": -6.0, "upper_mark_eV": -1.0}}, "states_at_the_fermi_level_per_eV_per_atom": 0.42, "mean_states_per_eV_per_atom_in_ranges_from_the_fermi_level": {"−1.5 to 0 eV": 0.64, "−0.3 to 0 eV": 0.46, "0 to 0.3 eV": 0.44, "0 to 1.5 eV": 0.51}, "shares_at_the_fermi_level_percent": {"Sn 5p": 47, "Ba 5d": 22, "Sn 5s": 12, "Sb 5p": 10, "Sb 5s": 3, "the rest": 5}, "states_at_the_fermi_level_per_eV_per_atom_of_its_element": {"Ba 5d": 0.28, "Sn 5s": 0.097, "Sn 5p": 0.4, "Sb 5s": 0.085, "Sb 5p": 0.26}}, "ground_state": {"method": "r²SCAN", "program": "our DFT code", "energy_above_hull_meV_per_atom": 111, "magnetic_order": "none"}, "notes_on_the_results": {"notes": ["Within 1.5 eV of the Fermi level the density of states, per eV and atom and averaged over about 0.1 eV, is highest (0.91) at −1.10 eV. It stays above half of that from −1.78 to −0.12 eV, which reaches beyond those 1.5 eV. Within 1.5 eV of the Fermi level it is lowest (0.40) at +0.30 eV."]}, "run_times": {"this_property": ["Our DFT code, r²SCAN single point with density of states, 2 runs (12 atoms, 6×6×6 k-mesh, 10×10×10 k-mesh for the density of states): 84 to 90 s each on 16 vCPUs (Intel Xeon).", "Of these, the runs added for the analysis of the shells (methods run: r²SCAN) used 24 vCPU-minutes.", "Of these, the runs added for the analysis of the Fermi level (methods run: r²SCAN) used 22 vCPU-minutes.", "A calculation may also rest on runs that weren't added for it."]}}